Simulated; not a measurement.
{"formula": "C5H10ErNO8", "space_group": "P2_1", "property": "piezoelectric response", "method": {"name": "r²SCAN+rVV10, from the Berry phases and stresses of strained cells, the Born charges and the vibrations at Γ, at 0 K, with the response to a field in r²SCAN", "program": "our DFT code", "known_error": "In our tests of r²SCAN on three crystals like wurtzite, d₃₃ was 2 to 20% from the measured one, and a soft crystal's coefficients, or those whose electrons' and atoms' parts largely cancel, can be much further off; none of those tests used our PAW files with 4f in the core."}, "notes": ["The H nuclei's zero-point motion is left out, and can change the response greatly where a hydrogen bond is short or a group of atoms turns easily.", "The coefficients are the independent ones of one domain, in Voigt's notation, with x along a and y in the plane of a and b. e is for a held strain, and d for a free crystal. Both change sign in the inverted crystal.", "The remaining notes are on the crystal's structure and ground state.", "Er is calculated as trivalent, with its 4f electrons held in the core, so their moment and levels are left out. Its PAW file is pslibrary's, regenerated with an added f projector that was set by agreement with VASP.", "The gap in r²SCAN+rVV10 is usually too narrow, but the 4f levels that are left out, above all Pr's and Tb's, can really lie inside a wide gap, and make the real one narrower still."], "caution": "Some of these results are doubtful; see the notes after them.", "values": {"largest_longitudinal_e_C_per_m2": null, "largest_longitudinal_d_pC_per_N": null, "largest_shear_d_pC_per_N": null, "size_of_hydrostatic_d_pC_per_N": null, "largest_longitudinal_g_mV_m_per_N": null, "largest_thickness_coupling_k2_percent": null, "largest_shear_thickness_coupling_k2_percent": null, "largest_clamped_film_e31f_C_per_m2": null, "largest_harvesting_figure_GPa": null, "e_C_per_m2": null, "d_pC_per_N": null}, "structure": {"cell": {"a": 6.555, "b": 7.526, "c": 9.041, "beta": 100.54}, "sites": [["N", "2a", 0.158, -0.0062, 0.1934], ["H", "2a", 0.0654, 0.3958, 0.9852], ["H", "2a", 0.0907, 0.625, 0.9425], ["H", "2a", 0.0625, 0.7916, 0.433], ["H", "2a", 0.1638, 0.4581, 0.8221], ["H", "2a", 0.1582, 0.0558, 0.2967], ["H", "2a", 0.1718, 0.4011, 0.2697], ["H", "2a", 0.2112, 0.8646, 0.2153], ["H", "2a", 0.2574, 0.0578, 0.1348], ["H", "2a", 0.4186, 0.5914, 0.6051], ["H", "2a", 0.3963, 0.8201, 0.0324], ["Er", "2a", 0.3392, 0.0402, 0.7062], ["C", "2a", 0.0279, 0.7343, 0.5371], ["C", "2a", 0.056, 0.4932, 0.8955], ["C", "2a", 0.1511, 0.5437, 0.2457], ["C", "2a", 0.433, 0.4478, 0.5848], ["C", "2a", 0.4957, 0.2526, 0.0285], ["O", "2a", 0.0282, 0.1079, 0.7759], ["O", "2a", 0.112, 0.1164, 0.4756], ["O", "2a", 0.1279, 0.7892, 0.6597], ["O", "2a", 0.311, 0.6347, 0.2407], ["O", "2a", 0.3609, 0.3438, 0.6711], ["O", "2a", 0.3887, 0.1279, 0.9618], ["O", "2a", 0.4777, 0.9006, 0.5209], ["O", "2a", 0.4854, 0.3047, 0.1587]], "relaxed_in": "r²SCAN+rVV10", "starting_structure": "a measured one from the Crystallography Open Database"}, "ground_state": {"method": "r²SCAN+rVV10", "program": "our DFT code", "energy_above_hull_meV_per_atom": 120, "magnetic_order_without_4f_moments": "none"}, "notes_on_the_results": {"notes": ["The numbers that follow are only as calculated, and are too unsure to count as results. A small error in the forces would change the coefficients e by more than a quarter, through several vibrations together.", "Piezoelectric stress coefficients, with x along a and y in the plane of a and b: e₁₄ = 0.01, e₁₆ = −0.16, e₂₁ = 0.02, e₂₂ = −0.15, e₂₃ = −0.01, e₂₅ = 0.05, e₃₄ = −0.18 and e₃₆ = −0.06 C/m². Strain coefficients, for a free crystal, as calculated but too unsure to count: d₁₄ = 0.7, d₁₆ = −10.1, d₂₁ = 0.8, d₂₂ = −5.8, d₂₃ = 3.5, d₂₅ = 4.0, d₃₄ = −7.7 and d₃₆ = −3.3 pC/N.", "Elastic constants, with the atoms free and no field: C₁₁ = 92.7, C₁₂ = 28.5, C₁₃ = 33.7, C₂₂ = 53.4, C₂₃ = 36.9, C₃₃ = 54.6, C₄₄ = 23.3, C₅₅ = 16.7, C₆₆ = 16.1, C₁₅ = −1.7, C₂₅ = 0.5, C₃₅ = −3.3 and C₄₆ = 0.9 GPa.", "The longitudinal e is largest in size along (x, y, z) = (0.00, 0.75, 0.66), at −0.19 C/m². Of that, +0.03 comes from the electrons with the atoms held, and −0.22 from the atoms' shifts.", "A plate's most nearly longitudinal thickness vibration has a coupling k² of up to 1.0%, with the plate's normal along (x, y, z) = (−0.30, 0.89, 0.34). Along it, the static permittivity with the cell held is 5.5, and the stiffness against stretching is 60 GPa. A shear thickness vibration's k² is too unsure to count as a result, since a small error in the forces would change it by more than a quarter.", "A clamped film's transverse coefficient e₃₁,f is too unsure to count as a result, since a small error in the forces would change it by more than a quarter.", "The strain coefficients d are too unsure to count one by one, since together they would change by more than a quarter with C₁₁, C₂₂, … C₆₆ each 1 GPa stiffer and the vibrations stiffer by their likely error. Most of that change comes from the vibrations, the lowest of which is at 56 cm⁻¹. So stiffened, the largest longitudinal d would be 4.3 pC/N and the largest shear coefficient would be 6.9 pC/N. A plate's largest voltage coefficient g is less sensitive, and is 120 mV m/N in size, with the field along b. The hydrostatic coefficient, which is the polarisation that an equal pressure on all sides gives, is less sensitive, and is 1.4 pC/N in size. The least principal strain coefficient for a field along the polar axis is too unsure to count as a result, since a small error in the forces would change it by more than a quarter.", "Those oversensitive figures came out as follows: the shear k² 3.0%, e₃₁,f 0.19 C/m², e₃₁,f²/ε 0.7 GPa, the largest longitudinal d 5.8 pC/N, the largest shear coefficient 10.7 pC/N and the least principal strain coefficient −4.6 pC/N."]}, "run_times": {"this_property": ["Our DFT code, r²SCAN+rVV10 finite-difference Γ-point phonons with their ground state (50 atoms, 24 k-points): 2.7 h on 16 vCPUs (Intel Xeon).", "Our DFT code, r²SCAN DFPT permittivity and Born charges with their ground state (50 atoms, 24 k-points): 3.5 min on 16 vCPUs (Intel Xeon).", "Our DFT code, r²SCAN+rVV10 single point with Berry-phase polarisation, 9 runs (50 atoms, 48 k-points): 16 to 51 s each on 16 vCPUs (Intel Xeon), summing to 4.7 min.", "Together these used 45 vCPU-hours."]}}